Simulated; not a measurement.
{"formula": "Cu2Cr3AsS8", "space_group": "R-3m", "property": "electric field gradients and quadrupole couplings", "method": {"name": "r²SCAN", "program": "dft", "known_error": "In our tests on 74 crystals, none a known magnet or with a U, 83 quadrupole couplings lay typically 10% from the measured ones, but small ones can be far off, and in four salts with nearly degenerate d orbitals Fe's Mössbauer splittings were mostly 1.6 to 3 times too large."}, "notes": ["The gradients are for atoms at rest. Vzz is the tensor's principal value of largest size. A coupling is the size of eQVzz/h, for the isotope's tabulated quadrupole moment Q (Stone, IAEA, INDC(NDS)-0833, 2021). A site's number counts its element's sites in the structure's order.", "The gradients are those of the magnetic state, whose order, uneven filling of the orbitals or slight distortion can give a site a gradient or an asymmetry that the structure's symmetry forbids. Where it makes a site's atoms differ, the largest is given. An NQR line leaves out the hyperfine field of that order, which would split it.", "The remaining notes are on the crystal's structure and ground state.", "Without a U, r²SCAN can turn an insulating sulfide or selenide with moments into a metal, as r²SCAN did GaV₄S₈ in our tests, though most such metals had no gap in HSE06 either.", "r²SCAN can give a metal moments that are too large, or that the real one lacks, and can choose the wrong order."], "caution": "Some of these results are doubtful; see the notes after them.", "values": {"sites": {"Cu": {"Vzz_1e21_V_per_m2": -0.16, "asymmetry": 0.0, "Vzz_axis": "along c (towards a neighbouring S)", "isotope": "63Cu", "quadrupole_coupling_size_MHz": 0.829, "highest_NQR_line_MHz": 0.415}, "Cr": {"Vzz_1e21_V_per_m2": -1.13, "asymmetry": 0.32, "isotope": "53Cr", "quadrupole_coupling_size_MHz": 4.11, "highest_NQR_line_MHz": 2.09}, "As": {"Vzz_1e21_V_per_m2": -1.47, "asymmetry": 0.0, "isotope": "75As", "quadrupole_coupling_size_MHz": 11.1, "highest_NQR_line_MHz": 5.54}, "S1": {"Vzz_1e21_V_per_m2": 0.9, "asymmetry": 0.0, "isotope": "33S", "quadrupole_coupling_size_MHz": 1.51, "highest_NQR_line_MHz": 0.757}, "S2": {"Vzz_1e21_V_per_m2": 8.04, "asymmetry": 0.27, "isotope": "33S", "quadrupole_coupling_size_MHz": 13.5, "highest_NQR_line_MHz": 6.82}}}, "structure": {"cell": {"a": 6.96, "c": 17.375}, "sites": [["Cu", "6c", 0, 0, 0.3712], ["Cr", "9d", 0.5, 0, 0.5], ["As", "3a", 0, 0, 0], ["S", "6c", 0, 0, 0.2415], ["S", "18h", 0.1588, 0.8412, 0.088]], "relaxed_in": "r²SCAN", "starting_structure": "a guess, made by putting other elements into another crystal's structure, and relaxing or resizing it with learned potentials"}, "ground_state": {"method": "r²SCAN", "program": "dft", "energy_above_hull_meV_per_atom": 0, "magnetic_order": "ferromagnetic", "kind_of_order_is_decided_in_this_method": false}, "notes_on_the_results": {"notes": ["At Cu, a coarser mesh of k-points changes the gradient by 19%.", "By Löwdin's projections, Cu's d orbitals hold 9.69 electrons, and dxy + dx²−y² − (dxz + dyz)/2 − dz² is +0.03, with z along the axis of Vzz. These counts move charge from anions to cations, so they compare only between sites with like neighbours, and to about 0.03 electron. A positive imbalance makes Vzz more positive, but uneven p orbitals, which aren't counted, often outweigh it.", "At Cr, As, S1 and S2, a coarser mesh of k-points may change the gradient by up to a quarter, or by 0.04 × 10²¹ V/m² where it is small.", "The remaining notes are on the crystal's structure and ground state.", "The magnetic order is undecided, since the lowest states are too close to rank with confidence."]}, "run_times": {"this_property": ["r²SCAN single point with electric field gradients, 2 runs (14 atoms, spin-polarised): 29 s (7×7×7 k-mesh) and 50 s (9×9×9 k-mesh) on 16 vCPUs (AMD EPYC).", "r²SCAN single point (14 atoms, 392 k-points, spin-polarised): 36 s on 16 vCPUs (AMD EPYC).", "Together these used 31 vCPU-minutes."]}}